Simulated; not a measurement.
{"formula": "Pd2VTe4", "space_group": "C2/m", "property": "plasma frequency and Fermi velocity", "method": {"name": "r²SCAN", "program": "The DFT code and BoltzTraP2 26.3.1", "known_error": "In our tests on 28 metals, its plasma frequencies missed the measured ones by 13% in the median and were mostly too high, most of all in the magnets Fe and FeSn, at 1.7 and 2.6 times the measured."}, "notes": ["BoltzTraP2 interpolated the bands from 3465 irreducible k-points. The sums over the Fermi surface are at 300 K, without spin–orbit coupling. The plasma frequency is Drude's, unscreened. All electrons are taken to have one mean free path λ, which isn't calculated. Correlations that make electrons heavier are left out.", "These are the figures of the magnetic order that is given, and can change much with that order.", "The remaining notes are on the crystal's structure and ground state.", "r²SCAN can give a metal moments that are too large, or that the real one lacks, and can choose the wrong order."], "values": {"plasma_frequency_eV": 3.12, "rms_fermi_velocity_1e5_m_per_s": 4.0, "resistivity_times_mean_free_path_1e-16_ohm_m2": 22.0, "lowest_plasma_frequency_eV": 2.4, "highest_plasma_frequency_eV": 3.75, "resistivity_times_mean_free_path_along_best_axis_1e-16_ohm_m2": 16.2, "resistivity_times_mean_free_path_along_worst_axis_1e-16_ohm_m2": 34.0}, "structure": {"cell": {"a": 13.248, "b": 4.109, "c": 7.056, "beta": 120.3}, "sites": [["Pd", "4i", 0.2586, 0, 0.2803], ["V", "2a", 0, 0, 0], ["Te", "4i", 0.1186, 0, 0.4516], ["Te", "4i", 0.3751, 0, 0.0423]], "relaxed_in": "r²SCAN", "starting_structure": "a calculated one from the Alexandria database"}, "ground_state": {"method": "r²SCAN", "program": "dft", "energy_above_hull_meV_per_atom": 54, "magnetic_order": "antiferromagnetic"}, "notes_on_the_results": {"notes": ["The plasma frequency is 3.75 eV along b, 3.06 at 15° from the normal to the bc plane and 2.40 at 15° from c, with a root mean square of 3.12. On their own k-mesh, these sums have 0.55 states per eV and atom at the Fermi level.", "The resistivity times λ is 16.2 × 10⁻¹⁶ Ω m² along b, 22.2 at 13° from the normal to the bc plane and 34.0 at 13° from c, with a harmonic mean of 22.0."]}, "run_times": {"this_property": ["r²SCAN single point with band energies, 17 runs (14 atoms, 270 k-points, spin-polarised): from 34 s (bands at 72 k-points) to 90 s (bands at 495 k-points) on 16 vCPUs (AMD EPYC), summing to 20 min.", "BoltzTraP2, band interpolation and Boltzmann transport, 4 runs (14 atoms, 18 bands): from 3 s (72 irreducible k-points) to 10 s (1,312 irreducible k-points) on 4 vCPUs (Intel Xeon), summing to 24 s.", "BoltzTraP2, band interpolation and Boltzmann transport (14 atoms, 18 bands, 3,465 irreducible k-points): 61 s on 32 vCPUs (AMD EPYC).", "Together these used 5.8 vCPU-hours."]}}